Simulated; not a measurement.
{"formula": "HoPtSb", "space_group": "F-43m", "property": "Seebeck coefficient against doping and temperature", "of": {"carriers": "electrons"}, "method": {"name": "Boltzmann equation at a constant relaxation time, on r²SCAN's bands with spin–orbit coupling", "program": "VASP 6.6.1 and BoltzTraP2 26.3.1", "known_error": "In our tests on 18 doped crystals with gaps under 1 eV in r²SCAN, it missed 76 measured coefficients by 24 μV/K in the median, and nine in ten by under 100."}, "notes": ["The bands are VASP's, with its own PAW files, since our DFT code can't give spin–orbit coupling with the PAW files that we made to hold 4f in the core. So their gap without the coupling can differ from the ground state's.", "BoltzTraP2 interpolated the bands from 89 k-points that symmetry leaves distinct, and misses further points near the edges by about 2 meV.", "In an intermetallic compound of a transition metal, HSE06 can make the gap far too wide.", "Each mass is that of one parabolic band with as many electrons and the same conductivity or Seebeck coefficient. Those are of the electrons alone, and count the undoped crystal's own among them.", "While one sign of carrier conducts, the coefficient depends on how the relaxation time changes with energy, and not on its length. The second set of values has scattering in proportion to the density of states, which in doped crystals missed measurements by more, nearly always falling short, and sometimes had the wrong sign.", "Doping only moves the Fermi level in the static crystal's bands, which is crude at 10²¹ per cm³. Phonon drag and polarons are left out, and whether the crystal can be so doped or so heated isn't calculated.", "The remaining notes are on the crystal's structure and ground state.", "Ho is calculated as trivalent, with its 4f electrons held in the core, so their moment and levels are left out. Its PAW file is pslibrary's, regenerated with an added f projector that was set by agreement with VASP.", "The ground state's band edges weren't searched for again with spin–orbit coupling, so its gap with that may be too wide. The ground state's two gaps alone don't show whether spin–orbit coupling has inverted the bands.", "With spin–orbit coupling a gap in r²SCAN is usually too narrow, unless the bands are inverted, so it needn't be nearer the real one than the gap without.", "The ground state's values with spin–orbit coupling are our DFT code's without it, plus the changes that VASP finds in r²SCAN, since our DFT code can't add it with our PAW files that hold 4f electrons in the core."], "caution": "Some of these results are doubtful; see the notes after them.", "values": {"net_doping_per_cm3": [1e+18, 1e+19, 1e+20, 1e+21], "seebeck_coefficient_microvolt_per_K": {"300 K": [-115, -73, -134, -70], "600 K": [-137, -218, -219, -126], "900 K": [-3, -174, -286, -165]}, "seebeck_coefficient_with_scattering_by_density_of_states_microvolt_per_K": {"300 K": [-30, 22, 98, -36], "600 K": [-112, -20, 59, 9], "900 K": [-97, -82, 13, 40]}, "conductivity_over_relaxation_time_1e18_per_ohm_m_s": {"300 K": [0.44, 1.9, 6.2, 43], "600 K": [0.36, 1.2, 5.8, 44], "900 K": [1.1, 1.3, 5.4, 44]}, "undoped_seebeck_coefficient_microvolt_per_K": {"300 K": -162, "600 K": -33, "900 K": 20}, "undoped_seebeck_coefficient_with_scattering_by_density_of_states_microvolt_per_K": {"300 K": -241, "600 K": -136, "900 K": -97}, "undoped_conductivity_over_relaxation_time_1e18_per_ohm_m_s": {"300 K": 0.033, "600 K": 0.3, "900 K": 1.1}, "undoped_carriers_of_each_sign_per_cm3": {"300 K": 4.4e+16, "600 K": 1e+18, "900 K": 6.7e+18}, "fermi_level_above_the_conduction_band_bottom_eV": {"300 K": [0.08, 0.21, 0.32, 0.45], "600 K": [0.01, 0.12, 0.26, 0.44], "900 K": [-0.03, 0.02, 0.18, 0.41]}, "conductivity_mass_in_electron_masses": {"300 K": [0.065, 0.15, 0.46, 0.65], "600 K": [0.16, 0.24, 0.48, 0.64], "900 K": [0.39, 0.41, 0.53, 0.64]}, "seebeck_mass_in_electron_masses": {"300 K": [0.043, 0.12, 1.1, 2.4], "600 K": [0.13, 0.28, 1.2, 2.4], "900 K": [0.72, 0.81, 1.5, 2.3]}, "highest_power_factor_over_relaxation_time_1e10_W_per_m_K2_s": {"300 K": 22, "600 K": 70, "900 K": 120}, "doping_at_that_power_factor_per_cm3": {"300 K": 6e+20, "600 K": 1e+21, "900 K": 1e+21}, "seebeck_coefficient_at_that_power_factor_microvolt_per_K": {"300 K": -88, "600 K": -126, "900 K": -165}, "with_a_coefficient_of_at_least_100_microvolt_per_K": {"highest_power_factor_over_relaxation_time_1e10_W_per_m_K2_s": {"300 K": 21}, "doping_at_that_power_factor_per_cm3": {"300 K": 5e+20}, "seebeck_coefficient_at_that_power_factor_microvolt_per_K": {"300 K": -101}}, "gap_of_these_bands_eV": 0.16}, "structure": {"cell": {"a": 6.548}, "sites": [["Ho", "4a", 0, 0, 0], ["Pt", "4c", 0.25, 0.25, 0.25], ["Sb", "4b", 0.5, 0.5, 0.5]], "relaxed_in": "r²SCAN", "starting_structure": "a calculated one from the Materials Project"}, "ground_state": {"method": "r²SCAN", "program": "our DFT code", "energy_above_hull_meV_per_atom": 0, "magnetic_order_without_4f_moments": "none"}, "notes_on_the_results": {"notes": ["The undoped crystal's own electrons and holes change the coefficient by 10 μV/K or more up to 10¹⁸ per cm³ at 600 K and up to 10¹⁹ at 900 K, and the second set's often at heavier doping and lower temperature too. Those values hang on the gap, and on giving electrons and holes the same relaxation time. In our DFT code and without spin–orbit coupling, HSE06 gives these bands a gap of 0.74 eV.", "The bands have a gap of 0.16 eV, against a gap of 0.37 eV without spin–orbit coupling. The 4f electrons of Ho are held in the core. That leaves out their moments, which would scatter the carriers, and their levels, which may lie in the gap and trap them.", "Within 0.3 eV of their bottom, the conduction bands have minima at Γ (one valley).", "The undoped values hang on the gap, and the coefficient above all on the assumption that electrons and holes have the same relaxation time. At 900 K the two sets disagree even in its sign, so the bands alone don't settle it. At 300 K they hold only for a perfect crystal, since a real one's defects can outnumber so few carriers.", "The highest power factor is sought among the dopings of 10¹⁷ to 10²¹ per cm³ that give the coefficient the carriers' own sign, and leave the Fermi level within 0.5 eV of the gap. At 600 and 900 K it is still rising at one of those limits. At 300 K its coefficient is under 100 μV/K in size, so the carriers' own conduction of heat would leave a poor thermoelectric.", "The remaining notes are on the crystal's structure and ground state.", "Without spin–orbit coupling, a narrow gap in r²SCAN of a compound of Sb, Te, Hg or Tl can be too wide as well as too narrow."]}, "run_times": {"this_property": ["VASP, r²SCAN single point, 2 runs (3 atoms): 25 s (4×4×4 k-mesh, light settings) and 46 s (7×7×7 k-mesh) on 4 vCPUs.", "VASP, r²SCAN single point with band energies (3 atoms, 7×7×7 k-mesh, bands at 76 k-points): 1.7 min on 4 vCPUs (AMD EPYC).", "VASP, r²SCAN+SOC single point with band energies, 4 runs (3 atoms, 7×7×7 k-mesh): from 4.9 min (bands at 12 k-points) to 11 min (bands at 63 k-points) on 4 vCPUs, summing to 31 min.", "BoltzTraP2, band interpolation and Boltzmann transport (3 atoms, 10 bands, 89 irreducible k-points): 18 s on 4 vCPUs (AMD EPYC).", "BoltzTraP2, band interpolation and search for valleys (3 atoms, 10 bands, 89 irreducible k-points): 19 s on 4 vCPUs (AMD EPYC).", "Together these used 2.3 vCPU-hours."]}}